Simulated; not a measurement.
{"formula": "Y2Ti4Zn3N3", "space_group": "C2/c", "property": "Bader charges", "method": {"name": "r²SCAN, with Bader's analysis of the density", "program": "our DFT code", "known_error": "In our tests on over 100 crystals, our DFT code's and VASP's mean charges of an element differed by 0.01 e in the median, and by about 0.3 e at most, in perchlorates, where our DFT code's match a calculation with all the electrons."}, "notes": ["A Bader charge is not an oxidation state: in a salt it's usually smaller, and in an alloy it also counts how the atoms share the space.", "Our own script averages the atoms' charges, and gives any maximum of the density on a bond between two like atoms of a non-metal or metalloid to those atoms.", "Electrons between the atoms, as in an electride, count as an atom's unless the density has a maximum there."], "structure": {"cell": {"a": 9.354, "b": 5.415, "c": 13.98, "beta": 102.95}, "sites": [["Y", "8f", 0.0428, 0.0816, 0.8841], ["Ti", "8f", 0.1086, 0.4081, 0.0773], ["Ti", "8f", 0.2286, 0.4199, 0.4227], ["Zn", "4e", 0, 0.4263, 0.25], ["Zn", "8f", 0.2448, 0.1608, 0.2506], ["N", "4c", 0.25, 0.25, 0], ["N", "8f", 0.0863, 0.2588, 0.5001]], "relaxed_in": "r²SCAN", "starting_structure": "a calculated one from the Open Quantum Materials Database"}, "values": {"mean_charges_e": {"Y": 1.65, "Ti": 1.42, "Zn": -1.08, "N": -1.91}, "mean_basin_volumes_Å3": {"Y": 14.8, "Ti": 10.4, "Zn": 21.3, "N": 12.5}}, "ground_state": {"method": "r²SCAN", "program": "our DFT code", "energy_above_hull_meV_per_atom": 15, "magnetic_order": "none"}, "run_times": {"this_property": ["Our DFT code, r²SCAN single point with Bader charges (24 atoms, 300 k-points): 44 s on 16 vCPUs (AMD EPYC)."]}}